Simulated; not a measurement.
{"formula": "V5O9", "space_group": "P-1", "property": "orbital make-up of the electronic states", "method": {"name": "r²SCAN+U (U = 1 eV on V), with Löwdin's projections of the states", "program": "our DFT code", "known_error": "In our tests on eleven compounds of Cr to Ni, VASP's U, which acts on other orbitals than our DFT code's, gave the d states 1 to 9 points more of the valence edge, in one made the lowest empty state another band's, and moved the d states' centre up by up to 0.4 eV and the anion's p down by up to 0.6 in the five where those were compared, while another choice of orbitals often changes a share by 10 to 60% of itself."}, "notes": ["Our DFT code projects the states on free atoms' orbitals, made orthogonal by Löwdin's method, and our own script averages over energy, so counts and shares are approximate.", "A shell's centre is the mean energy of the middle 80% of its filled states, over all its element's atoms, and its marks are the means around their 10% and 90% points. Its count includes its share of the bonds, so a formally empty shell has one too.", "What a shell has below the lowest energy that is counted, as in the 2s bands of N, O and F, is left out, so its count can be short.", "Energies are from the Fermi level, and states are counted down to −12 eV. A shell may have gaps between its marks, so its centre is a mean and needn't be a level. Weight in a distant band can pull a mark far out, and the centre too.", "The U lowers the filled states of the shell that it acts on and raises the empty ones, so these figures depend on its size.", "Densities of states are of both spins, and are converged to about 5%, except beside narrow peaks and in dips. Those at the Fermi level are averaged over about 0.1 eV, so beside a steep edge they take in its tail.", "The rest of the states lies in shells that aren't named, such as most elements' outer s, or in no orbital, as between the atoms. Most metals' empty p shells aren't projected on, so their neighbours' counts and shares take in part of that weight.", "The remaining notes are on the crystal's structure and ground state.", "r²SCAN+U can choose the wrong magnetic order, or give one to a crystal that really has none."], "caution": "The crystal's structure or ground state is in some doubt; see the notes after the results.", "structure": {"cell": {"a": 5.5, "b": 6.962, "c": 8.404, "alpha": 70.55, "beta": 74.75, "gamma": 71.83}, "sites": [["V", "1a", 0, 0, 0], ["V", "1c", 0, 0.5, 0], ["V", "2i", 0.2659, 0.1833, 0.5754], ["V", "2i", 0.2782, 0.6776, 0.5833], ["V", "2i", 0.3599, 0.6634, 0.1963], ["V", "2i", 0.3593, 0.145, 0.2124], ["O", "2i", 0.0282, 0.688, 0.756], ["O", "2i", 0.0636, 0.7021, 0.4194], ["O", "2i", 0.0907, 0.696, 0.0788], ["O", "2i", 0.2526, 0.9631, 0.136], ["O", "2i", 0.2873, 0.996, 0.7943], ["O", "2i", 0.3113, 0.9643, 0.4647], ["O", "2i", 0.3719, 0.3498, 0.9772], ["O", "2i", 0.4086, 0.3488, 0.3269], ["O", "2i", 0.4189, 0.3678, 0.633]], "relaxed_in": "r²SCAN+U (U = 1 eV on V)", "starting_structure": "a measured one from the Crystallography Open Database"}, "values": {"filled_shells": {"V 3d": {"electrons_per_atom": 3.0, "centre_eV": -3.83, "lower_mark_eV": -7.0, "upper_mark_eV": -0.7}, "O 2p": {"electrons_per_atom": 4.9, "centre_eV": -5.08, "lower_mark_eV": -7.1, "upper_mark_eV": -3.2}}, "states_at_the_fermi_level_per_eV_per_atom": 0.12, "mean_states_per_eV_per_atom_in_ranges_from_the_fermi_level": {"−1.5 to 0 eV": 0.29, "−0.3 to 0 eV": 0.065, "0 to 0.3 eV": 0.4, "0 to 1.5 eV": 0.48}, "shares_at_the_fermi_level_percent": {"V 3d": 83, "O 2p": 14, "the rest": 2}, "states_at_the_fermi_level_per_eV_per_atom_of_its_element": {"V 3d": 0.28, "O 2p": 0.026}}, "ground_state": {"method": "r²SCAN+U", "program": "our DFT code", "energy_above_hull_meV_per_atom": 1, "magnetic_order": "ferromagnetic"}, "notes_on_the_results": {"notes": ["Within 1.5 eV of the Fermi level the density of states, per eV and atom and averaged over about 0.1 eV, is highest (0.72) at +1.35 eV. Within 1.5 eV of the Fermi level it is lowest (0.065) at −0.15 eV.", "The remaining notes are on the crystal's structure and ground state.", "The electrons with a U may settle in several states, and this is the lowest that a search found in this cell.", "The crystal comes out as a metal with its U, which suits insulators: a U favours moments, and an order of charges or orbitals that would open a gap can be missed."]}, "run_times": {"this_property": ["Our DFT code, r²SCAN+U single point with density of states (28 atoms, 210 k-points, 1,287-point k-mesh for the density of states, spin-polarised): 4.2 min on 16 vCPUs (AMD EPYC)."]}}